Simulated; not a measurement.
{"material": "Al₀.₂₅Ga₀.₇₅N/Al₀.₃₇₅Ga₀.₆₂₅N on AlN(0001)", "family": "junctions of wurtzite nitrides and oxides", "design": {"substrate": "AlN", "face": "0001", "first": "Al0.25Ga0.75N", "second": "Al0.375Ga0.625N"}, "junction": "Al₀.₂₅Ga₀.₇₅N/Al₀.₃₇₅Ga₀.₆₂₅N on AlN(0001)", "substrate": "AlN", "face": "0001", "method": "VASP. Each layer is strained to the substrate's lattice and relaxed in r²SCAN+rVV10. Its band edges are HSE06's, plus the shift that spin–orbit coupling gives the valence edge in r²SCAN. A superlattice of the two, relaxed in r²SCAN, lines them up. An alloy's conduction edge is the centre of its lowest unfolded valley.", "check_against_measurements": {"summary": "Against ten measured wurtzite junctions, all with GaN or ZnO as one side, changes in the barrier for holes were worse than predicting none. That comes from ScAlN on GaN, which missed a second-hand value (Jin et al., 2020, as quoted by Lonergan et al., 2026) by 0.79 eV. Our DFT code gives the same barrier within 0.01, and the cause is unchecked. Scandium was left out of these rules after that was seen. The other nine missed by 0.07 on average, where their measured barriers average only 0.11 and none is over 0.25, so they miss the bar too. Of four barriers for electrons, two came out at about half the measured value, and one at over twice it. Larger barriers are unchecked, and the gaps weren't scored.", "properties": {"barrier for electrons": {"bar": "missed, with only four measured junctions against the six needed, which were 0.18 eV off on barriers that average 0.33", "least_change_taken_as_resolved": "0.35 eV"}, "barrier for holes": {"bar": "missed, with an error in a change of 0.25 eV, or 0.09 without one junction with scandium, where predicting no change has 0.17 and the bar is half of that", "least_change_taken_as_resolved": "0.35 eV"}}, "failed": {"barrier for holes, counting one junction with scandium, which was then left out of the family": "an error in a change of 0.25 eV, against a bar of 0.09 and 0.17 for predicting no change"}}, "limits": "The atoms are at rest and the interfaces abrupt. Each layer is taken as coherent and uniform, whether or not it could be grown so. This method's gaps are mostly too small, by up to about 0.3 eV in cubic III–V compounds, 0.5 in cubic II–VI ones and 0.9 in ZnO, so it can close a narrow gap that is really open. On this polar face the layers' polarisation gives them fields. The barriers are the steps at the interfaces, without those. An alloy's small cell can split its top valence bands without any strain, which lifts its valence edge. The small cell also mixes the valleys, so the conduction edge can lie 0.3 eV above the cell's lowest level, and is then uncertain by about 0.1. The line-up is the mean over two cuts of the alloy's cell, of which the first is shown.", "definition": "A barrier is the step in energy that a carrier meets in passing from the first layer into the second, as the mean of the superlattice's two interfaces. For electrons it is the second layer's conduction edge less the first's, and for holes the first layer's valence edge less the second's.", "barriers_eV": {"HSE06": {"electrons": 0.159, "holes": 0.119}, "HSE06 with spin–orbit coupling": {"electrons": 0.159, "holes": 0.118}}, "alignment_as_calculated": "of type I, with both carriers in the first layer, though its smaller barrier is near enough to zero for the method's error to change the type", "fields_along_0001_in_the_superlattices_layers_MV_per_cm": [-0.5, 0.8], "first_layer": {"material": "Al0.25Ga0.75N", "cell": "one special quasirandom structure of 32 atoms", "unstrained_a_by_Vegards_law_A": 3.162, "mean_strain_in_plane_percent": -1.9, "strain_along_growth_axis_percent": 1.06, "mean_tensile_stress_in_plane_GPa": -9.1, "mean_bond_lengths_A": {"Al–N": 1.876, "Ga–N": 1.927}, "band_gap_eV": {"HSE06": 3.856, "HSE06 with spin–orbit coupling": 3.856}, "HSE06_valleys_above_conduction_edge_eV": {"Γ": [0.0], "U": [1.67, 1.66, 1.65], "K": [2.16], "M": [2.83, 2.79, 2.8]}, "r2SCAN_splitting_of_top_two_valence_bands_by_strain_and_the_cells_low_symmetry_eV": 0.017, "structure_before_relaxing": {"cell_A": [[6.204, 0.0, 0.0], [-3.102, 5.373, 0.0], [0.0, 0.0, 10.375]], "symbols": ["Al", "N", "Ga", "N", "Ga", "N", "Ga", "N", "Ga", "N", "Al", "N", "Ga", "N", "Ga", "N", "Ga", "N", "Ga", "N", "Al", "N", "Ga", "N", "Ga", "N", "Ga", "N", "Al", "N", "Ga", "N"], "positions_A": [[-0.0, 1.791, 1.297], [-0.0, 1.791, 3.242], [1.551, 0.895, 3.89], [1.551, 0.895, 0.648], [-0.0, 1.791, 6.484], [-0.0, 1.791, 8.429], [1.551, 0.895, 9.078], [1.551, 0.895, 5.836], [-1.551, 4.477, 1.297], [-1.551, 4.477, 3.242], [-0.0, 3.582, 3.89], [-0.0, 3.582, 0.648], [-1.551, 4.477, 6.484], [-1.551, 4.477, 8.429], [-0.0, 3.582, 9.078], [-0.0, 3.582, 5.836], [3.102, 1.791, 1.297], [3.102, 1.791, 3.242], [4.653, 0.895, 3.89], [4.653, 0.895, 0.648], [3.102, 1.791, 6.484], [3.102, 1.791, 8.429], [4.653, 0.895, 9.078], [4.653, 0.895, 5.836], [1.551, 4.477, 1.297], [1.551, 4.477, 3.242], [3.102, 3.582, 3.89], [3.102, 3.582, 0.648], [1.551, 4.477, 6.484], [1.551, 4.477, 8.429], [3.102, 3.582, 9.078], [3.102, 3.582, 5.836]]}, "structure_after_relaxing": {"cell_A": [[6.204, 0.0, 0.0], [-3.102, 5.373, 0.0], [0.0, 0.0, 10.365]], "symbols": ["Al", "N", "Ga", "N", "Ga", "N", "Ga", "N", "Ga", "N", "Al", "N", "Ga", "N", "Ga", "N", "Ga", "N", "Ga", "N", "Al", "N", "Ga", "N", "Ga", "N", "Ga", "N", "Al", "N", "Ga", "N"], "positions_A": [[-0.002, 1.793, 1.306], [-0.004, 1.829, 3.203], [1.545, 0.9, 3.894], [1.516, 0.914, 0.665], [0.0, 1.798, 6.476], [0.0, 1.793, 8.41], [1.554, 0.9, 9.08], [1.584, 0.917, 5.835], [-1.55, 4.475, 1.313], [-1.522, 4.456, 3.264], [0.001, 3.575, 3.888], [0.002, 3.544, 0.659], [-1.541, 4.475, 6.475], [-1.545, 4.478, 8.415], [0.008, 3.583, 9.082], [0.035, 3.599, 5.776], [3.104, 1.791, 1.302], [3.104, 1.794, 3.235], [4.657, 0.898, 3.906], [4.688, 0.912, 0.654], [3.104, 1.79, 6.479], [3.102, 1.787, 8.366], [4.65, 0.891, 9.067], [4.621, 0.878, 5.858], [1.549, 4.478, 1.316], [1.52, 4.459, 3.258], [3.099, 3.582, 3.92], [3.099, 3.584, 0.631], [1.544, 4.475, 6.464], [1.545, 4.477, 8.354], [3.094, 3.58, 9.054], [3.07, 3.562, 5.87]]}}, "second_layer": {"material": "Al0.375Ga0.625N", "cell": "one special quasirandom structure of 32 atoms", "unstrained_a_by_Vegards_law_A": 3.152, "mean_strain_in_plane_percent": -1.59, "strain_along_growth_axis_percent": 0.94, "mean_tensile_stress_in_plane_GPa": -7.6, "mean_bond_lengths_A": {"Al–N": 1.88, "Ga–N": 1.929}, "band_gap_eV": {"HSE06": 4.134, "HSE06 with spin–orbit coupling": 4.133}, "HSE06_valleys_above_conduction_edge_eV": {"Γ": [0.0], "U": [1.5, 1.5, 1.51], "K": [1.95], "M": [2.58, 2.58, 2.59]}, "r2SCAN_splitting_of_top_two_valence_bands_by_strain_and_the_cells_low_symmetry_eV": 0.017, "structure_before_relaxing": {"cell_A": [[6.204, 0.0, 0.0], [-3.102, 5.373, 0.0], [0.0, 0.0, 10.302]], "symbols": ["Al", "N", "Ga", "N", "Ga", "N", "Al", "N", "Ga", "N", "Al", "N", "Ga", "N", "Ga", "N", "Ga", "N", "Ga", "N", "Ga", "N", "Al", "N", "Ga", "N", "Ga", "N", "Al", "N", "Al", "N"], "positions_A": [[-0.0, 1.791, 1.288], [-0.0, 1.791, 3.219], [1.551, 0.895, 3.863], [1.551, 0.895, 0.644], [-0.0, 1.791, 6.439], [-0.0, 1.791, 8.371], [1.551, 0.895, 9.015], [1.551, 0.895, 5.795], [-1.551, 4.477, 1.288], [-1.551, 4.477, 3.219], [-0.0, 3.582, 3.863], [-0.0, 3.582, 0.644], [-1.551, 4.477, 6.439], [-1.551, 4.477, 8.371], [-0.0, 3.582, 9.015], [-0.0, 3.582, 5.795], [3.102, 1.791, 1.288], [3.102, 1.791, 3.219], [4.653, 0.895, 3.863], [4.653, 0.895, 0.644], [3.102, 1.791, 6.439], [3.102, 1.791, 8.371], [4.653, 0.895, 9.015], [4.653, 0.895, 5.795], [1.551, 4.477, 1.288], [1.551, 4.477, 3.219], [3.102, 3.582, 3.863], [3.102, 3.582, 0.644], [1.551, 4.477, 6.439], [1.551, 4.477, 8.371], [3.102, 3.582, 9.015], [3.102, 3.582, 5.795]]}, "structure_after_relaxing": {"cell_A": [[6.204, 0.0, 0.0], [-3.102, 5.373, 0.0], [0.0, 0.0, 10.3]], "symbols": ["Al", "N", "Ga", "N", "Ga", "N", "Al", "N", "Ga", "N", "Al", "N", "Ga", "N", "Ga", "N", "Ga", "N", "Ga", "N", "Ga", "N", "Al", "N", "Ga", "N", "Ga", "N", "Al", "N", "Al", "N"], "positions_A": [[-0.002, 1.787, 1.276], [-0.003, 1.83, 3.174], [1.545, 0.9, 3.856], [1.513, 0.913, 0.612], [-0.001, 1.796, 6.455], [0.001, 1.753, 8.398], [1.548, 0.896, 9.023], [1.553, 0.899, 5.792], [-1.556, 4.478, 1.284], [-1.52, 4.456, 3.233], [0.002, 3.575, 3.859], [0.002, 3.544, 0.656], [-1.544, 4.475, 6.453], [-1.58, 4.498, 8.402], [0.006, 3.583, 9.019], [0.035, 3.598, 5.761], [3.104, 1.792, 1.258], [3.105, 1.794, 3.199], [4.658, 0.897, 3.867], [4.69, 0.911, 0.602], [3.104, 1.788, 6.479], [3.101, 1.787, 8.437], [4.657, 0.889, 9.01], [4.652, 0.859, 5.815], [1.554, 4.48, 1.285], [1.519, 4.459, 3.228], [3.099, 3.582, 3.881], [3.099, 3.588, 0.578], [1.545, 4.476, 6.447], [1.58, 4.498, 8.344], [3.096, 3.587, 8.996], [3.069, 3.597, 5.827]]}}, "superlattice_before_relaxing": {"cell_A": [[6.204, 0.0, 0.0], [-3.102, 5.373, 0.0], [0.0, 0.0, 30.998]], "symbols": ["Al", "N", "Ga", "N", "Ga", "N", "Ga", "N", "Ga", "N", "Al", "N", "Ga", "N", "Ga", "N", "Ga", "N", "Ga", "N", "Al", "N", "Ga", "N", "Ga", "N", "Ga", "N", "Al", "N", "Ga", "N", "Al", "N", "Ga", "N", "Ga", "N", "Al", "N", "Ga", "N", "Ga", "N", "Ga", "N", "Ga", "N", "Al", "N", "Ga", "N", "Ga", "N", "Al", "N", "Ga", "N", "Al", "N", "Ga", "N", "Ga", "N", "Ga", "N", "Ga", "N", "Ga", "N", "Al", "N", "Ga", "N", "Ga", "N", "Al", "N", "Al", "N", "Al", "N", "Ga", "N", "Ga", "N", "Al", "N", "Ga", "N", "Ga", "N", "Ga", "N", "Ga", "N"], "positions_A": [[-0.002, 1.793, 1.306], [-0.004, 1.829, 3.203], [1.545, 0.9, 3.894], [1.516, 0.914, 0.665], [0.0, 1.798, 6.476], [0.0, 1.793, 8.41], [1.554, 0.9, 9.08], [1.584, 0.917, 5.835], [-1.55, 4.475, 1.313], [-1.522, 4.456, 3.264], [0.001, 3.575, 3.888], [0.002, 3.544, 0.659], [-1.541, 4.475, 6.475], [-1.545, 4.478, 8.415], [0.008, 3.583, 9.082], [0.035, 3.599, 5.776], [3.104, 1.791, 1.302], [3.104, 1.794, 3.235], [4.657, 0.898, 3.906], [4.688, 0.912, 0.654], [3.104, 1.79, 6.479], [3.102, 1.787, 8.366], [4.65, 0.891, 9.067], [4.621, 0.878, 5.858], [1.549, 4.478, 1.316], [1.52, 4.459, 3.258], [3.099, 3.582, 3.92], [3.099, 3.584, 0.631], [1.544, 4.475, 6.464], [1.545, 4.477, 8.354], [3.094, 3.58, 9.054], [3.07, 3.562, 5.87], [-0.002, 1.793, 11.671], [-0.004, 1.829, 13.568], [1.545, 0.9, 14.258], [1.516, 0.914, 11.03], [-1.55, 4.475, 11.678], [-1.522, 4.456, 13.628], [0.001, 3.575, 14.252], [0.002, 3.544, 11.024], [3.104, 1.791, 11.667], [3.104, 1.794, 13.6], [4.657, 0.898, 14.271], [4.688, 0.912, 11.019], [1.549, 4.478, 11.68], [1.52, 4.459, 13.623], [3.099, 3.582, 14.285], [3.099, 3.584, 10.995], [-0.002, 1.787, 16.823], [-0.003, 1.83, 18.721], [1.545, 0.9, 19.403], [1.513, 0.913, 16.16], [-0.001, 1.796, 22.002], [0.001, 1.753, 23.945], [1.548, 0.896, 24.57], [1.553, 0.899, 21.339], [-1.556, 4.478, 16.831], [-1.52, 4.456, 18.781], [0.002, 3.575, 19.406], [0.002, 3.544, 16.203], [-1.544, 4.475, 22.0], [-1.58, 4.498, 23.95], [0.006, 3.583, 24.566], [0.035, 3.598, 21.308], [3.104, 1.792, 16.805], [3.105, 1.794, 18.746], [4.658, 0.897, 19.414], [4.69, 0.911, 16.149], [3.104, 1.788, 22.026], [3.101, 1.787, 23.984], [4.657, 0.889, 24.557], [4.652, 0.859, 21.362], [1.554, 4.48, 16.833], [1.519, 4.459, 18.775], [3.099, 3.582, 19.429], [3.099, 3.588, 16.126], [1.545, 4.476, 21.994], [1.58, 4.498, 23.891], [3.096, 3.587, 24.543], [3.069, 3.597, 21.374], [-0.002, 1.787, 27.123], [-0.003, 1.83, 29.021], [1.545, 0.9, 29.703], [1.513, 0.913, 26.46], [-1.556, 4.478, 27.132], [-1.52, 4.456, 29.081], [0.002, 3.575, 29.706], [0.002, 3.544, 26.503], [3.104, 1.792, 27.105], [3.105, 1.794, 29.046], [4.658, 0.897, 29.715], [4.69, 0.911, 26.449], [1.554, 4.48, 27.133], [1.519, 4.459, 29.075], [3.099, 3.582, 29.729], [3.099, 3.588, 26.426]]}, "superlattice_after_relaxing": {"cell_A": [[6.204, 0.0, 0.0], [-3.102, 5.373, 0.0], [0.0, 0.0, 30.998]], "symbols": ["Al", "N", "Ga", "N", "Ga", "N", "Ga", "N", "Ga", "N", "Al", "N", "Ga", "N", "Ga", "N", "Ga", "N", "Ga", "N", "Al", "N", "Ga", "N", "Ga", "N", "Ga", "N", "Al", "N", "Ga", "N", "Al", "N", "Ga", "N", "Ga", "N", "Al", "N", "Ga", "N", "Ga", "N", "Ga", "N", "Ga", "N", "Al", "N", "Ga", "N", "Ga", "N", "Al", "N", "Ga", "N", "Al", "N", "Ga", "N", "Ga", "N", "Ga", "N", "Ga", "N", "Ga", "N", "Al", "N", "Ga", "N", "Ga", "N", "Al", "N", "Al", "N", "Al", "N", "Ga", "N", "Ga", "N", "Al", "N", "Ga", "N", "Ga", "N", "Ga", "N", "Ga", "N"], "positions_A": [[-0.002, 1.8, 1.302], [-0.004, 1.834, 3.199], [1.543, 0.9, 3.885], [1.511, 0.914, 0.668], [-0.0, 1.798, 6.466], [0.0, 1.793, 8.4], [1.555, 0.899, 9.068], [1.583, 0.917, 5.826], [-1.541, 4.47, 1.305], [-1.518, 4.455, 3.256], [0.002, 3.577, 3.884], [-0.002, 3.536, 0.598], [-1.542, 4.475, 6.464], [-1.546, 4.477, 8.405], [0.007, 3.584, 9.07], [0.036, 3.599, 5.771], [3.102, 1.788, 1.304], [3.103, 1.792, 3.234], [4.657, 0.896, 3.897], [4.691, 0.914, 0.666], [3.104, 1.79, 6.466], [3.102, 1.787, 8.354], [4.649, 0.89, 9.055], [4.621, 0.877, 5.849], [1.538, 4.471, 1.301], [1.515, 4.458, 3.247], [3.097, 3.583, 3.908], [3.101, 3.583, 0.651], [1.545, 4.475, 6.456], [1.546, 4.477, 8.345], [3.094, 3.579, 9.044], [3.069, 3.562, 5.858], [-0.001, 1.792, 11.652], [-0.001, 1.83, 13.544], [1.538, 0.899, 14.256], [1.518, 0.914, 11.017], [-1.548, 4.476, 11.666], [-1.516, 4.459, 13.615], [-0.001, 3.569, 14.239], [0.003, 3.544, 11.012], [3.103, 1.788, 11.662], [3.102, 1.788, 13.6], [4.666, 0.9, 14.257], [4.687, 0.911, 11.008], [1.548, 4.478, 11.671], [1.516, 4.46, 13.618], [3.103, 3.585, 14.257], [3.1, 3.583, 10.99], [-0.001, 1.801, 16.84], [-0.002, 1.837, 18.735], [1.543, 0.899, 19.417], [1.512, 0.913, 16.207], [-0.001, 1.796, 22.015], [0.001, 1.755, 23.953], [1.549, 0.898, 24.574], [1.551, 0.898, 21.352], [-1.538, 4.469, 16.842], [-1.513, 4.454, 18.792], [0.003, 3.577, 19.43], [-0.0, 3.535, 16.132], [-1.545, 4.475, 22.013], [-1.58, 4.499, 23.959], [0.007, 3.585, 24.575], [0.036, 3.6, 21.325], [3.103, 1.787, 16.841], [3.104, 1.792, 18.773], [4.66, 0.896, 19.427], [4.693, 0.913, 16.204], [3.104, 1.79, 22.032], [3.102, 1.789, 23.988], [4.656, 0.89, 24.563], [4.654, 0.858, 21.373], [1.538, 4.47, 16.838], [1.513, 4.456, 18.783], [3.099, 3.585, 19.436], [3.103, 3.584, 16.19], [1.547, 4.476, 22.007], [1.582, 4.499, 23.9], [3.096, 3.587, 24.553], [3.069, 3.6, 21.381], [-0.001, 1.788, 27.121], [-0.001, 1.829, 29.01], [1.538, 0.901, 29.717], [1.514, 0.916, 26.459], [-1.555, 4.483, 27.132], [-1.518, 4.462, 29.077], [-0.002, 3.571, 29.701], [0.002, 3.547, 26.507], [3.102, 1.791, 27.113], [3.101, 1.789, 29.052], [4.664, 0.902, 29.717], [4.689, 0.912, 26.452], [1.553, 4.484, 27.14], [1.516, 4.462, 29.082], [3.102, 3.585, 29.717], [3.098, 3.589, 26.434]]}, "run_times": ["r²SCAN+rVV10 relaxation of a strained layer in VASP, 2 runs (32 atoms): 836 to 1,080 s each on 16 vCPUs (AMD EPYC).", "r²SCAN and HSE06 levels of a strained layer in VASP, 2 runs (32 atoms): 1,508 to 4,783 s each on 16 vCPUs (AMD EPYC).", "r²SCAN levels of a strained layer, without and with spin–orbit coupling, in VASP, 2 runs (32 atoms): 513 to 847 s each on 16 vCPUs (AMD EPYC).", "r²SCAN relaxation of the superlattice in VASP, 2 runs (96 atoms): 2,317 to 5,371 s each on 60 vCPUs (AMD EPYC)."]}